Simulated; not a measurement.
{"formula": "HfNb5", "space_group": "Cmmm", "property": "relaxed structure and formation energy", "method": {"name": "r²SCAN", "program": "dft", "known_error": "On alloys and other crystals with few anions or none in our tests, it missed measured formation enthalpies by 0.05 eV per atom and volumes by 1.5% on average. Its competing phases and elements may have used any of our builds. Put on one zero, their energies agreed within 0.13 meV per atom in nine of ten, but about one magnetic run in fifty ended in another state."}, "notes": ["A learned potential took the relaxation's first steps, and DFT finished it. No distortion of lower symmetry was looked for, except any that an order of spins or orbitals brings, so the crystal may be unstable against one.", "The values with spin–orbit coupling rest on a further run, with no atom moved. All the others leave it out.", "The hull is built from a list of measured and predicted phases of these elements, in the same method. Most of those were relaxed by a learned potential and then loosely by DFT, which in a few left the potential's cell as it was.", "In our tests the cohesive energies of 22 transition metals missed by 0.4 eV per atom on average, and a compound carries its elements' errors in proportion.", "The states at the Fermi level are averaged over about 0.1 eV.", "A label such as Nb1 counts that element's sites, in the structure's order.", "The formation energy is relative to hcp Hf and bcc Nb.", "Our list of phases has no other structure of this formula, so none was compared."], "structure": {"cell": {"a": 4.791, "b": 13.97, "c": 3.348}, "sites": [["Hf", "2a", 0, 0, 0], ["Nb", "2c", 0.5, 0, 0.5], ["Nb", "4i", 0, 0.3362, 0], ["Nb", "4j", 0, 0.1769, 0.5]], "relaxed_in": "r²SCAN", "before_relaxation": {"source": "a calculated one from the Alexandria database", "space_group": "Cmmm", "cell": {"a": 4.813, "b": 14.021, "c": 3.347}, "sites": [["Hf", "2a", 0, 0, 0], ["Nb", "2c", 0.5, 0, 0.5], ["Nb", "4i", 0, 0.3359, 0], ["Nb", "4j", 0, 0.1758, 0.5]]}}, "values": {"formation_energy_eV_per_atom": 0.04, "energy_above_hull_meV_per_atom": 40, "cohesive_energy_eV_per_atom": 6.38, "band_gap_eV": 0.0, "states_at_fermi_level_per_eV_per_atom": 1.35, "unenhanced_sommerfeld_coefficient_mJ_per_K2_per_mol_of_atoms": 3.17, "density_g_per_cm3": 9.53, "volume_Å3_per_atom": 18.67, "magnetic_order": "none", "formation_energy_with_spin_orbit_eV_per_atom": 0.038, "band_gap_with_spin_orbit_eV": 0.0, "states_at_fermi_level_with_spin_orbit_per_eV_per_atom": 1.35, "dimensions_of_bonding": 3, "is_polar": false, "nearest_neighbours_Å": {"Nb–Nb": 2.78, "Hf–Nb": 2.92}, "neighbours": {"Hf": "12 Nb (4 at 2.92, 4 at 2.99 and 4 at 3.31 Å) and 2 Hf at 3.35 Å", "Nb1": "10 Nb (4 at 2.84, 2 at 3.35 and 4 at 3.44 Å) and 4 Hf at 2.92 Å", "Nb2": "12 Nb (8 at 2.78 to 2.93 and 4 at 3.35 to 3.40 Å) and 2 Hf at 3.31 Å", "Nb3": "12 Nb at 2.78 to 3.44 Å and 2 Hf at 2.99 Å"}, "lowest_mixture_of_other_formulas": [{"formula": "Nb", "share_of_atoms": 0.833}, {"formula": "Hf", "share_of_atoms": 0.167}], "energy_above_that_mixture_meV_per_atom": 40}, "notes_on_the_results": {"notes": ["The relaxed crystal is itself among the listed phases, one from Alexandria.", "No lower state came from starting with parallel or opposed spins."]}, "run_times": {"relaxation_and_ground_state": ["The learned potential PET-MAD, first guess at the structure, which DFT may not use (6 atoms): 11 s on 4 vCPUs (AMD EPYC).", "r²SCAN single point, 20 runs: from 8 s (6 atoms, 288 k-points, light settings) to 28 s (12 atoms, 144 k-points, spin-polarised, light settings) on 4 vCPUs (AMD EPYC), summing to 5.6 min.", "r²SCAN relaxation (6 atoms, 320 k-points, 6 steps): 20 s on 4 vCPUs (AMD EPYC).", "r²SCAN relaxation (6 atoms, 768 k-points, 5 steps): 12 s on 16 vCPUs (AMD EPYC).", "r²SCAN single point with band energies (6 atoms, 384 k-points, bands at 334 k-points): 6 s on 16 vCPUs (AMD EPYC).", "r²SCAN single point with density of states (6 atoms, 243 k-points, 1,944-point k-mesh for the density of states): 14 s on 4 vCPUs (AMD EPYC).", "r²SCAN+SOC single point with density of states (6 atoms, 243 k-points, 1,944-point k-mesh for the density of states): 22 s on 16 vCPUs (AMD EPYC).", "Together these used 36 vCPU-minutes."]}}